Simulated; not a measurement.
{"formula": "La5Zn4Sn", "space_group": "P4/mmm", "property": "Bader charges", "method": {"name": "r²SCAN, with Bader's analysis of the density", "program": "our DFT code", "known_error": "In our tests on over 100 crystals, our DFT code's and VASP's mean charges of an element differed by 0.01 e in the median, and by about 0.3 e at most, in perchlorates, where our DFT code's match a calculation with all the electrons."}, "notes": ["Sites are numbered by element in the order of the structure's list, and are given only where an element's atoms differ by 0.05 e or more.", "A Bader charge is not an oxidation state: in a salt it's usually smaller, and in an alloy it also counts how the atoms share the space.", "Our own script averages the atoms' charges, and gives any maximum of the density on a bond between two like atoms of a non-metal or metalloid to those atoms.", "Electrons between the atoms, as in an electride, count as an atom's unless the density has a maximum there.", "The values leave out spin–orbit coupling."], "caution": "The crystal's structure or ground state is in some doubt; see the notes after the results.", "values": {"mean_charges_e": {"La": 1.14, "Zn": -1.11, "Sn": -1.26}, "charges_of_unlike_sites_e": {"La1": 1.11, "La2": 1.12, "La3": 1.18}, "mean_basin_volumes_Å3": {"La": 25.7, "Zn": 27.1, "Sn": 36.2}}, "structure": {"cell": {"a": 3.761, "c": 19.315}, "sites": [["La", "1a", 0, 0, 0], ["La", "2g", 0, 0, 0.1937], ["La", "2g", 0, 0, 0.3884], ["Zn", "2h", 0.5, 0.5, 0.0985], ["Zn", "2h", 0.5, 0.5, 0.2868], ["Sn", "1d", 0.5, 0.5, 0.5]], "relaxed_in": "r²SCAN", "starting_structure": "a calculated one from the Alexandria database"}, "ground_state": {"method": "r²SCAN", "program": "our DFT code", "energy_above_hull_meV_per_atom": 54, "magnetic_order": "ferrimagnetic", "kind_of_order_is_decided_in_this_method": false}, "notes_on_the_results": {"notes": ["The remaining notes are on the crystal's structure and ground state.", "The magnetic order is undecided, since the lowest states are too close to rank with confidence. DFT often gives a metal weak moments that the real one lacks, so this one's may not be real."]}, "run_times": {"this_property": ["Our DFT code, r²SCAN single point with Bader charges (10 atoms, 507 k-points, spin-polarised): 34 s on 16 vCPUs (AMD EPYC)."]}}